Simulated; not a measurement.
{"step": "SiHOCH3* → SiOCH3* + H*", "face": "HfSi(210)", "about": "Part of a network of reactions for the thermal atomic layer deposition of HfSi on itself. The slab was cut from the crystal at rev-vdW-DF2's lattice (a = 6.878, b = 3.778, c = 5.234 Å), and is 6.0 Å thick, with its lowest 42% of atoms held and Si outermost. In rev-vdW-DF2 it had the lowest surface energy of 39 endings of 9 low-index faces that aren't polar, each in its smallest cell, at chemical potentials midway between those of the film's equilibria with its two neighbouring solids. In rev-vdW-DF2's tests of this slab with Cl, CO and an adatom, a finer k-mesh than the energies' moved an energy of adsorption by up to 0.004 eV (0.2%), a wider cell (where the site was the same) by 0.009 eV (0.5%), and more held layers by 0.07 eV (4.1%), where the percentages are of those energies' mean size.", "method": "Plane-wave PAW DFT in our DFT code. rev-vdW-DF2 made the structures and vibrations, from starts that learned potentials proposed, and r²SCAN+rVV10, optB88-vdW and RPBE are single points on those structures. optB88-vdW is close kin to rev-vdW-DF2, so their agreement shows little, and RPBE has no dispersion, so it binds large fragments too weakly. A star marks what is adsorbed. Each fragment is alone in its cell on a clean face, where a film that grows is crowded and rough. Energies are electronic, with no zero-point energy unless they say so. The slab is Hf24Si24, with its lowest 20 atoms held, in a cell of 1.07 nm² by 22.5 Å, with a dipole correction. Its k-mesh is 2×2 shifted for structures and 3×3 for energies, which are extrapolated from a Gaussian smearing of 0.2 eV. Each energy had a search for lower electronic states. rev-vdW-DF2's also tested for a magnet, and the other methods have spin only where it found one. Wavenumbers are with the slab held still, so by the reduced mass the stretch of a bond to one of its atoms is too low, by up to about half where that atom is much the lighter. Reactants and products are each at their lowest found, and apart, from runs that aren't among those timed here. Atoms count as bonded within 1.22 times the sum of their covalent radii plus 0.1 Å, and hollows of different stacking aren't told apart.", "search": "The learned potential PET-MAD began 18 scans and 40 guesses with the bonds half made, and refined the lowest, which it also tried at 24 other places. Another learned potential climbed from 32 copies of the lowest tops. DFT tried 2 of the lowest paths, and a lower one may exist. Moves between sites and conformers are taken to be faster than the step. One calculator jumped between all these structures, which is the likely cause of any warning on its trajectory's energy.", "known_errors": ["Against 15 barriers of small molecules on Ru, Rh, Ir and NiAl, derived from measurements (three are those of functionals that match molecular beams, one of them RPBE), the mean absolute error was 0.41 eV (46% of the mean size) in rev-vdW-DF2, 0.50 (55%) in r²SCAN+rVV10, 0.35 (39%) in optB88-vdW and 0.16 (18%) in RPBE. On average rev-vdW-DF2 put the 7 from the gas 0.56 eV (77%) too low, the 5 splittings on the surface 0.29 eV (31%) too low and the 3 recombinations 0.28 eV (22%) too high. In rev-vdW-DF2, 29 differences between them of over 0.2 eV (0.87 on average) were 58% off, and 86% had the right sign. So rev-vdW-DF2 missed our pass mark (0.2 eV and 25%, with differences under 50% off and 85% right in sign). RPBE met it. Trends between faces are barely tested. No measured case had a halogen, a precursor or a large ligand, or was on Mo or a silicide.", "A random 162 steps were searched again on PET-MAD alone, about three times as hard and from another seed. In rev-vdW-DF2 its top was over 0.1 eV lower (about 14% of a typical barrier) in 24, and that much higher in 11. Only 10 of the lower ones were converged saddles that lead to the products, and those were at most 0.5 eV lower.", "As a test of the program alone, VASP made r²SCAN+rVV10 single points on the same structures for 1099 steps of smaller fragments without spin. Its barriers differed from our DFT code's by a mean 0.004 eV (0.6% of their mean size), and by at most 0.03."], "outcome": "The top is a saddle that was converged on DFT's forces, with a negative curvature along its mode. DFT relaxations from its two sides gave the structures before and after it. Those could stop at 0.05 eV/Å, so either may be a shelf and no true minimum.", "top_above_the_reactants_eV": {"rev-vdW-DF2": 0.49, "r²SCAN+rVV10": 0.63, "optB88-vdW": 0.53, "RPBE": 0.57, "range": "0.14 eV, 25% of their mean size (0.14 eV without RPBE)"}, "reaction_energy_eV": {"rev-vdW-DF2": 0.26, "r²SCAN+rVV10": 0.36, "optB88-vdW": 0.29, "RPBE": 0.34, "range": "0.10 eV, 32% of their mean size (0.10 eV without RPBE)", "signs": "agree"}, "rates": {"about": "By transition-state theory, at kT/h over the highest in free energy of the top and the two sides, with no tunnelling, diffusion or count of equivalent paths. Where two fragments meet, a constant is per site, and is to be multiplied by both coverages. The adsorbate's atoms vibrate harmonically on a rigid slab, with imaginary modes and those under 50 cm⁻¹ raised to that, which understates the entropy of what is loosely bound.", "°C": [200, 300, 400], "forward": {"rev-vdW-DF2_zero_point_change_to_the_top_eV": -0.09, "rev-vdW-DF2_prefactor_over_the_top_at_300_°C_per_s": "1.4e+13", "log10_rate_constant_per_s": {"rev-vdW-DF2": [8.8, 9.6, 10.2], "r²SCAN+rVV10": [7.3, 8.4, 9.1], "optB88-vdW": [8.4, 9.3, 9.9], "RPBE": [7.9, 8.9, 9.6], "range": [1.5, 1.2, 1.1], "range_without_RPBE": [1.5, 1.2, 1.1]}}, "backward": {"rev-vdW-DF2_zero_point_change_to_the_top_eV": -0.06, "rev-vdW-DF2_prefactor_over_the_top_at_300_°C_per_s": "1.1e+13", "log10_rate_constant_per_s": {"rev-vdW-DF2": [11.1, 11.5, 11.7], "r²SCAN+rVV10": [10.7, 11.1, 11.5], "optB88-vdW": [11.0, 11.4, 11.7], "RPBE": [11.1, 11.5, 11.8], "range": [0.4, 0.4, 0.3], "range_without_RPBE": [0.4, 0.4, 0.2]}}}, "in_rev-vdW-DF2": {"apart": {"SiHOCH3*": "O to 1 Hf; Si to 2 Hf and 1 Si", "SiOCH3*": "O to 1 Hf; Si to 2 Hf and 1 Si", "H*": "H to 2 Hf"}, "along_the_path": {"before": {"eV_against_the_top_on_the_structures_mesh": -0.38, "parting_Si6–H7_Å": 1.61, "bonded": "O to 1 Hf; Si to 2 Hf and 1 Si; H to 1 Hf"}, "top": {"eV_against_the_top_on_the_structures_mesh": 0.0, "parting_Si6–H7_Å": 2.15, "bonded": "O to 1 Hf; Si to 2 Hf and 1 Si; H to 1 Hf"}, "after": {"eV_against_the_top_on_the_structures_mesh": -0.22, "parting_Si6–H7_Å": 2.94, "bonded": "O to 1 Hf; Si to 2 Hf and 1 Si; H to 2 Hf"}}, "at_the_top": {"bonds_to_the_slab_Å": {"O5–Hf(s)": [2.13], "Si6–Si(s)": [2.46], "Si6–Hf(s)": [2.79, 3.04], "H7–Hf(s)": [1.97]}, "own_bonds_Å": {"C1–H2": 1.1, "C1–H3": 1.1, "C1–H4": 1.1, "C1–O5": 1.44, "O5–Si6": 1.84}, "bader_charge_e": -0.71, "bader_charges_e": {"C1": 0.45, "H2": 0.03, "H3": 0.03, "H4": 0.04, "O5": -1.33, "Si6": 0.5, "H7": -0.42}, "work_function_eV": {"clean": 4.4, "with_it": 4.12}, "d_band_centre_of_the_bonded_atoms_when_clean_eV": 1.42, "largest_move_of_a_slab_atom_Å": 0.19, "wavenumbers_cm-1": "752i 67 111 122 148 199 213 253 375 446 519 1000 1134 1148 1317 1413 1429 1443 2925 3000 3032", "structure_Å": "C1 0.00 0.00 2.78; H2 0.46 0.29 3.74; H3 -0.84 0.67 2.55; H4 -0.36 -1.04 2.82; O5 0.99 0.09 1.74; Si6 2.12 1.54 1.66; H7 0.61 2.80 0.80; Hf(s) 1.10 -0.56 -0.28; Hf(s) 1.71 2.71 -0.83; Si(s) 3.62 0.48 0.01"}}, "run_times": ["a search for a fragment's poses with the learned potential PET-MAD (55 atoms): 267 s on 16 vCPUs (AMD EPYC).", "a search for a step's saddles with the learned potential PET-MAD (55 atoms): 359 s on 16 vCPUs (AMD EPYC).", "rev-vdW-DF2 search for a saddle and its ends in our DFT code, with the learned potential PET-MAD choosing the steps (55 atoms): 352 s on 16 vCPUs (AMD EPYC).", "rev-vdW-DF2 relaxation of a slab in our DFT code (48 atoms): 69 s on 16 vCPUs (Intel Xeon).", "rev-vdW-DF2 single point on a slab in our DFT code, with a search for lower electronic states, 3 runs (48 to 55 atoms): 25 to 531 s each on 16 vCPUs (Intel Xeon).", "r²SCAN+rVV10 single point on a slab in our DFT code, with a search for lower electronic states, 2 runs (48 to 55 atoms): 90 to 153 s each on 16 vCPUs (AMD EPYC, Intel Xeon).", "optB88-vdW single point on a slab in our DFT code, with a search for lower electronic states, 2 runs (48 to 55 atoms): 50 to 102 s each on 16 vCPUs (AMD EPYC, Intel Xeon).", "RPBE single point on a slab in our DFT code, with a search for lower electronic states, 2 runs (48 to 55 atoms): 24 to 63 s each on 16 vCPUs (AMD EPYC, Intel Xeon).", "searches for saddles and their ends with a learned potential, and not DFT (55 atoms): 17 s on one shared H100.", "rev-vdW-DF2 force constants of an adsorbate by finite differences in our DFT code, 2 runs (55 atoms): 295 to 366 s each on 16 vCPUs (AMD EPYC, Intel Xeon)."]}